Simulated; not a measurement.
{"material": "amorphous SiO₂/largely crystalline HfO₂ with an oxide layer of Mg", "family": "dipole layers between amorphous silica and largely crystalline hafnia", "design": {"dopant": "Mg", "codopant": null, "share": 50}, "added_cations_1e14_per_cm2": {"Mg": 7.26}, "method": "Learned potentials made this structure. NEP89 quenched the two films, and PET-MAD relaxed them, and then, with every mass set to 25 u, melted the middle of the stack at 5000 K, held it at 3200 K for 4.5 ps, cooled it to 1400 K in 9 ps and then to 100 K, and relaxed it. r²SCAN at 500 eV (PAW, Γ point, dipole correction) then relaxed it for up to 12 steps, towards 0.12 eV/Å. Atoms tagged 0 stayed where the potentials put them, and those tagged 2 moved as one body. A threshold shift is the vacuum step of a blank, which is the same stack with a layer of HfO₂, less this stack's.", "check_against_measurements": "This method missed its check: for six elements, differences between mean shifts were 0.32 V off, where 0.25 was allowed and predicting no change gives 0.44. That supports a large change's direction, and not its size. The other quantities are unchecked.", "limits": "There is no silicon channel, gate metal or fixed charge, and the layer was put at the interface by hand. The potentials have no explicit long-range electrostatics. PET-MAD's energies favour large dipoles more than r²SCAN's do, so it probably exaggerates differences between layers. The slab's free faces can set its gap.", "note": "This is one small glass. Its step scatters by about 0.8 V from glass to glass, so only the mean of many is a prediction. A state's shares are as the DFT code divides it among the atoms, and another division would give other shares.", "caution": "Some of these results are doubtful; see the notes after them.", "zero_of_the_shifts": "The blank only adds HfO₂ to HfO₂, which should shift nothing, yet its vacuum step lies 0.26 ± 0.05 V from that of the stack with no layer, for an unknown cause. So the zero of these shifts is unsure by about that much, and those from the blank were mostly more negative than the measured ones.", "threshold_shift_of_all_cells_V": {"mean": -0.404, "standard_error": 0.085, "cells": 128, "mean_from_the_stack_with_no_layer": -0.139}, "r2SCAN": {"vacuum_step_hafnia_less_silica_eV": -1.001, "slab_gap_eV": 4.071, "highest_filled_state_shares": {"O": 0.95, "Si": 0.0, "Hf": 0.04, "Mg": 0.01}, "lowest_empty_state_shares": {"O": 0.4, "Si": 0.0, "Hf": 0.6, "Mg": 0.0}, "threshold_shift_V": -0.427, "largest_force_left_eV_per_angstrom": 0.116, "dopants": {"Mg": {"effective_coordination_number": 4.18, "oxygen_bond_angstrom": 2.029, "share_of_its_oxygens_on_Si": 0.43, "share_of_its_oxygens_on_Hf": 0.61}}, "Si_O_Si_bridges": 44, "oxygens_on_one_Si": 8, "O_O_bonds": 0}, "structure_from_the_learned_potentials": {"cell_angstrom": [10.5, 10.5, 28.0], "elements": "O Si Si Si O O O Si O O O Si Si O Si O Si Si Si O Si O O Si O O O Si Si O O O O O Si O O Si O O Si O O O O Si O O Si O O O O Si O Si O O O Si Si O O Si O O O O O O O O O O O O O O O Hf O O O Hf O O O Hf O O Hf O Hf O O O O Hf O O O Hf O O Hf O O Hf Hf Hf O O O Hf O Hf O O O O O Hf Hf Hf Hf O O O Hf Hf O O Hf O O O Hf Hf Hf O Hf O O O O O O Mg O Mg O O O Mg Mg Mg O Mg Mg Mg", "tags": "0011110000011011100100011010011000111010011111001101010011111000110111101221211111121212122121112112222112212112212122121212211112221222112122211111111111111111", "positions_angstrom": [[3.377, 3.662, 5.872], [4.443, 4.417, 6.856], [7.069, 6.48, 9.016], [2.965, 10.06, 11.987], [8.124, 6.82, 13.324], [1.506, 6.04, 11.714], [4.053, 10.207, 8.32], [3.452, 9.07, 7.318], [10.32, 10.194, 5.685], [0.429, 7.787, 6.968], [9.6, 4.135, 7.183], [4.64, 9.418, 14.514], [5.092, 10.421, 9.594], [0.727, 4.237, 5.228], [6.404, 2.185, 10.95], [4.109, 10.227, 10.892], [1.066, 7.555, 11.373], [1.226, 7.245, 8.317], [0.24, 4.218, 8.302], [3.48, 4.91, 13.11], [5.361, 7.169, 6.8], [0.87, 9.965, 8.14], [9.397, 2.346, 5.194], [8.832, 8.232, 12.895], [0.839, 1.376, 9.856], [4.699, 8.564, 6.413], [7.842, 2.826, 10.444], [9.644, 3.925, 5.596], [10.428, 0.563, 8.815], [2.195, 8.67, 11.791], [9.117, 10.202, 9.492], [4.219, 6.012, 6.733], [7.773, 5.666, 7.827], [6.551, 6.678, 5.808], [1.124, 2.077, 11.292], [5.77, 1.37, 9.65], [10.112, 3.895, 9.748], [0.819, 9.331, 6.64], [2.04, 3.403, 11.348], [2.749, 7.837, 8.155], [1.814, 3.294, 6.074], [8.106, 7.538, 9.703], [1.89, 0.86, 12.131], [3.549, 10.246, 13.511], [6.714, 4.613, 13.656], [2.666, 4.892, 11.733], [6.019, 4.172, 6.463], [0.948, 5.666, 8.413], [7.97, 9.148, 10.105], [8.058, 9.118, 11.744], [9.992, 1.498, 7.562], [10.303, 7.884, 12.317], [1.41, 1.772, 5.664], [4.832, 4.477, 9.838], [2.364, 9.515, 6.189], [7.235, 5.285, 6.318], [5.854, 10.436, 14.798], [3.65, 5.344, 10.517], [0.731, 7.757, 9.799], [9.187, 3.476, 11.029], [8.218, 5.175, 13.438], [4.112, 3.984, 8.38], [5.928, 7.349, 8.328], [10.37, 1.303, 5.98], [5.245, 3.358, 10.937], [10.143, 2.416, 11.875], [1.483, 3.366, 7.672], [8.904, 9.222, 14.167], [6.432, 9.494, 9.705], [8.896, 4.713, 12.017], [6.215, 5.389, 9.861], [8.346, 4.826, 5.201], [4.976, 9.351, 18.63], [3.334, 5.363, 20.988], [10.333, 0.112, 20.985], [6.94, 4.37, 16.96], [6.833, 7.89, 20.798], [8.565, 4.121, 18.876], [4.676, 5.576, 15.456], [3.353, 8.156, 18.795], [5.127, 6.82, 19.181], [10.416, 1.891, 17.042], [3.184, 4.212, 17.069], [10.334, 3.889, 22.374], [1.827, 6.038, 15.478], [8.582, 2.595, 22.745], [10.357, 4.5, 17.107], [1.583, 1.226, 21.268], [1.631, 2.832, 14.719], [5.083, 7.848, 22.753], [3.334, 3.888, 22.37], [4.003, 9.288, 16.03], [5.085, 1.225, 21.268], [1.282, 10.186, 15.355], [1.501, 6.842, 19.111], [7.027, 9.789, 17.204], [3.332, 2.637, 20.784], [8.478, 0.715, 17.062], [3.307, 1.307, 17.118], [1.587, 5.036, 22.804], [3.333, 0.11, 20.982], [8.584, 6.481, 21.285], [1.583, 2.595, 22.738], [4.681, 7.902, 13.946], [1.618, 5.589, 17.413], [8.584, 10.292, 22.802], [10.334, 5.365, 20.992], [6.87, 8.294, 18.694], [10.333, 9.145, 22.38], [1.399, 0.424, 17.206], [5.06, 4.056, 18.795], [5.084, 2.594, 22.74], [10.326, 2.64, 20.787], [8.597, 5.639, 17.449], [5.084, 5.034, 22.803], [10.214, 8.308, 18.694], [10.325, 7.892, 20.799], [8.581, 7.849, 22.76], [10.078, 7.189, 16.979], [6.832, 2.638, 20.785], [9.993, 9.839, 17.184], [8.583, 1.228, 21.27], [6.777, 2.972, 18.663], [5.086, 6.477, 21.281], [6.835, 3.887, 22.373], [1.708, 9.307, 18.4], [8.553, 9.245, 19.201], [1.604, 4.066, 18.967], [5.183, 0.266, 17.161], [3.334, 9.144, 22.377], [6.836, 5.364, 20.99], [1.585, 10.29, 22.799], [10.37, 3.065, 18.725], [5.082, 10.29, 22.799], [1.581, 7.849, 22.752], [8.585, 5.036, 22.806], [5.168, 5.566, 17.378], [3.304, 2.832, 18.611], [6.834, 9.143, 22.379], [1.535, 1.53, 19.101], [1.584, 6.478, 21.282], [6.834, 0.11, 20.985], [3.331, 7.888, 20.796], [8.66, 6.741, 19.132], [8.44, 1.648, 15.206], [8.968, 4.555, 14.753], [3.42, 6.856, 17.343], [2.032, 1.051, 14.211], [6.674, 1.401, 12.299], [3.426, 7.195, 15.407], [6.557, 1.835, 16.967], [5.101, 1.503, 19.063], [6.874, 6.878, 17.223], [7.519, 0.427, 13.79], [2.866, 4.376, 14.961], [5.194, 5.859, 13.632], [8.511, 1.586, 18.925], [7.261, 3.333, 15.254], [10.305, 8.809, 15.527], [10.337, 3.197, 15.379]]}, "structure_after_r2SCAN": {"cell_angstrom": [10.5, 10.5, 28.0], "elements": "O Si Si Si O O O Si O O O Si Si O Si O Si Si Si O Si O O Si O O O Si Si O O O O O Si O O Si O O Si O O O O Si O O Si O O O O Si O Si O O O Si Si O O Si O O O O O O O O O O O O O O O Hf O O O Hf O O O Hf O O Hf O Hf O O O O Hf O O O Hf O O Hf O O Hf Hf Hf O O O Hf O Hf O O O O O Hf Hf Hf Hf O O O Hf Hf O O Hf O O O Hf Hf Hf O Hf O O O O O O Mg O Mg O O O Mg Mg Mg O Mg Mg Mg", "tags": "0011110000011011100100011010011000111010011111001101010011111000110111101221211111121212122121112112222112212112212122121212211112221222112122211111111111111111", "positions_angstrom": [[3.377, 3.662, 5.872], [4.443, 4.417, 6.856], [7.065, 6.481, 9.016], [2.916, 10.132, 11.908], [8.024, 6.888, 13.159], [1.435, 6.109, 11.635], [4.053, 10.207, 8.32], [3.452, 9.07, 7.318], [10.32, 10.194, 5.685], [0.429, 7.787, 6.968], [9.6, 4.135, 7.183], [4.589, 9.457, 14.356], [5.085, 10.466, 9.563], [0.727, 4.237, 5.228], [6.346, 2.237, 10.871], [4.104, 10.296, 10.862], [1.011, 7.63, 11.32], [1.226, 7.245, 8.317], [0.24, 4.218, 8.302], [3.384, 4.928, 12.98], [5.361, 7.169, 6.8], [0.87, 9.965, 8.14], [9.397, 2.346, 5.194], [8.76, 8.296, 12.804], [0.814, 1.405, 9.834], [4.699, 8.564, 6.413], [7.78, 2.878, 10.371], [9.644, 3.925, 5.596], [10.428, 0.563, 8.815], [2.16, 8.732, 11.708], [9.107, 10.213, 9.457], [4.219, 6.012, 6.733], [7.773, 5.666, 7.827], [6.551, 6.678, 5.808], [1.062, 2.136, 11.256], [5.749, 1.42, 9.564], [10.08, 3.904, 9.726], [0.819, 9.331, 6.64], [1.953, 3.474, 11.219], [2.749, 7.837, 8.155], [1.814, 3.294, 6.074], [8.089, 7.559, 9.69], [1.853, 0.93, 12.066], [3.477, 10.319, 13.426], [6.567, 4.692, 13.441], [2.578, 4.951, 11.612], [6.019, 4.172, 6.463], [0.948, 5.666, 8.413], [7.944, 9.179, 10.043], [7.995, 9.196, 11.675], [9.992, 1.498, 7.562], [10.254, 7.98, 12.263], [1.41, 1.772, 5.664], [4.797, 4.519, 9.819], [2.364, 9.515, 6.189], [7.235, 5.285, 6.318], [5.801, 10.462, 14.606], [3.599, 5.414, 10.431], [0.672, 7.802, 9.752], [9.126, 3.497, 10.978], [8.076, 5.249, 13.295], [4.112, 3.984, 8.38], [5.928, 7.349, 8.328], [10.37, 1.303, 5.98], [5.167, 3.381, 10.901], [10.067, 2.435, 11.833], [1.483, 3.366, 7.672], [8.794, 9.272, 14.08], [6.417, 9.534, 9.636], [8.835, 4.756, 11.932], [6.192, 5.409, 9.866], [8.346, 4.826, 5.201], [4.758, 9.483, 18.437], [3.105, 5.51, 20.737], [10.104, 0.259, 20.734], [6.722, 4.483, 16.73], [6.603, 8.037, 20.546], [8.341, 4.252, 18.633], [4.485, 5.687, 15.256], [3.147, 8.276, 18.549], [4.905, 6.952, 18.932], [10.205, 1.986, 16.828], [2.942, 4.307, 16.819], [10.104, 4.036, 22.122], [1.625, 6.152, 15.226], [8.353, 2.742, 22.494], [10.146, 4.594, 16.879], [1.354, 1.373, 21.016], [1.446, 2.906, 14.516], [4.853, 7.995, 22.502], [3.105, 4.035, 22.119], [3.911, 9.343, 15.85], [4.856, 1.372, 21.016], [1.176, 10.247, 15.183], [1.28, 6.969, 18.874], [6.812, 9.912, 17.018], [3.103, 2.783, 20.533], [8.284, 0.803, 16.857], [3.093, 1.411, 16.853], [1.358, 5.182, 22.553], [3.104, 0.256, 20.731], [8.354, 6.628, 21.034], [1.353, 2.742, 22.487], [4.589, 7.965, 13.736], [1.38, 5.724, 17.168], [8.354, 10.439, 22.55], [10.105, 5.512, 20.741], [6.66, 8.415, 18.456], [10.103, 9.292, 22.129], [1.184, 0.534, 17.018], [4.834, 4.18, 18.55], [4.854, 2.741, 22.488], [10.097, 2.787, 20.535], [8.386, 5.738, 17.194], [4.855, 5.181, 22.552], [10.001, 8.417, 18.466], [10.095, 8.039, 20.548], [8.351, 7.996, 22.508], [9.935, 7.263, 16.745], [6.603, 2.785, 20.534], [9.801, 9.932, 16.957], [8.354, 1.375, 21.019], [6.56, 3.098, 18.414], [4.856, 6.624, 21.03], [6.606, 4.034, 22.122], [1.498, 9.43, 18.199], [8.346, 9.368, 18.957], [1.385, 4.207, 18.73], [4.983, 0.386, 16.973], [3.104, 9.29, 22.126], [6.606, 5.51, 20.738], [1.355, 10.437, 22.547], [10.155, 3.199, 18.484], [4.853, 10.437, 22.548], [1.351, 7.996, 22.5], [8.356, 5.183, 22.554], [4.968, 5.697, 17.161], [3.08, 2.964, 18.355], [6.604, 9.29, 22.128], [1.325, 1.669, 18.857], [1.354, 6.625, 21.03], [6.605, 0.257, 20.734], [3.102, 8.035, 20.545], [8.449, 6.869, 18.869], [8.296, 1.741, 15.006], [8.763, 4.656, 14.645], [3.19, 6.96, 17.109], [2.01, 1.136, 14.138], [6.605, 1.446, 12.207], [3.244, 7.285, 15.172], [6.355, 1.954, 16.708], [4.885, 1.635, 18.807], [6.664, 6.999, 16.978], [7.456, 0.46, 13.644], [2.657, 4.463, 14.772], [5.056, 5.936, 13.459], [8.283, 1.715, 18.689], [7.045, 3.385, 15.054], [10.236, 8.847, 15.357], [10.131, 3.228, 15.149]]}, "notes_on_the_results": {"known_limit": "The melt's height was fixed by an assumed volume for each oxide, mostly near its crystal's, so the added thickness largely repeats that input, and says little about which volumes suit a glass. Also, the blank's own HfO₂ opens about two Si–O–Si bridges a cell, and leaves about four more oxygens on one Si, so a gain in bridges against the blank needn't mean that a layer makes any. "}, "run_times": ["melt and quench of 2 cells with the learned potential PET-MAD, 64 runs (160 atoms): 1,959 to 4,689 s each on 4 vCPUs (AMD EPYC, Intel Xeon).", "r²SCAN relaxation, 128 runs (160 atoms): 95 to 532 s each on 16 vCPUs (AMD EPYC, Intel Xeon).", "HSE06 single point, 4 runs (160 atoms): 400 to 609 s each on 16 vCPUs (AMD EPYC, Intel Xeon)."]}